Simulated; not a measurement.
{"formula": "BiPS4", "space_group": "Ibca", "property": "the gap and the moments in a hybrid functional", "method": {"name": "a hybrid functional, starting from the crystal as relaxed in r²SCAN+rVV10", "program": "dft", "settings": {"hybrid": "PBE0"}, "run_in": "PBE0", "as_run": ["The DFT code calculated the crystal as relaxed in r²SCAN+rVV10, with no atom moved, in PBE0, which has 25% exact exchange at every range, with the rest of exchange and correlation from PBE."], "in_general": "Bands and any moments are made self-consistent in the hybrid from the ground state's magnetic order, with atoms held and without spin–orbit coupling. The less a crystal screens, the more exact exchange it needs. In our tests against 125 nonmagnetic solids' measured gaps, HSE06 was mostly nearer where PBE0 gave under 5 eV, which averaged 0.5 too wide. PBE0 was nearer above. Beyond 6.5 eV both fell short. The DFT code gives the levels and the moments, and our own scripts find the band edges among them.", "caveats": ["Spin–orbit coupling, which is left out, may narrow this gap. In our tests on 266 insulators with bismuth, pooled over methods from PBE and r²SCAN to hybrids and G₀W₀, it took 0.45 eV off the gap in the median, and up to 1.7."]}, "notes": ["The DFT code calculated the crystal as relaxed in r²SCAN+rVV10, with no atom moved, in PBE0, which has 25% exact exchange at every range, with the rest of exchange and correlation from PBE."], "values": {"band_gap_by_PBE0_in_eV": 2.95}, "structure": {"cell": {"a": 11.058, "b": 10.6, "c": 19.535}, "sites": [["Bi", "8e", 0, 0.25, 0.1059], ["Bi", "8e", 0, 0.25, 0.3624], ["P", "8c", 0.0366, 0, 0.25], ["P", "8d", 0.25, 0.2814, 0], ["S", "16f", 0.0707, 0.0046, 0.6646], ["S", "16f", 0.0958, 0.1108, 0.4964], ["S", "16f", 0.1409, 0.1584, 0.2578], ["S", "16f", 0.2404, 0.1738, 0.0864]], "relaxed_in": "r²SCAN+rVV10", "starting_structure": "a measured one from the Crystallography Open Database"}, "notes_on_the_results": {"notes": ["Band gap (PBE0): 2.95 eV, direct, at the zone-boundary point k = (0, 0, 1). Spin–orbit coupling, which is left out, may narrow this gap. In our tests on 266 insulators with bismuth, pooled over methods from PBE and r²SCAN to hybrids and G₀W₀, it took 0.45 eV off the gap in the median, and up to 1.7. r²SCAN+rVV10's own gap is 1.78 eV, and direct. Here k is in the reciprocal axes of the conventional cell."]}, "run_times": {"this_calculation": ["PBE0 single point with band energies (48 atoms, 9 k-points, bands at 6 k-points): 99 s on 32 vCPUs (Intel Xeon)."]}}